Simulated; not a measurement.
{"formula": "CoMn2O4", "space_group": "P1", "property": "relaxed structure and formation energy", "method": {"name": "r²SCAN+U (U = 2.3 eV on Co and 1.7 eV on Mn)", "program": "dft", "known_error": "On oxides and halides with a U in our tests, it missed measured formation enthalpies by 0.03 eV per atom and volumes by 1% on average. Its competing phases and elements may have used any of our builds. Put on one zero, their energies agreed within 0.13 meV per atom in nine of ten, but about one magnetic run in fifty ended in another state."}, "notes": ["A learned potential took the relaxation's first steps, and DFT finished it. No distortion of lower symmetry was looked for, except any that an order of spins or orbitals brings, so the crystal may be unstable against one.", "The hull is built from a list of measured and predicted phases of these elements, in the same method. Most of those were relaxed by a learned potential and then loosely by DFT, which in a few left the potential's cell as it was.", "The energies of the metals with a U, and of O₂, F₂ and Cl₂, each have a shift that is fitted to measured formation enthalpies.", "A label such as Co1 counts that element's sites, in the structure's order.", "The formation energy is relative to Co's fitted energy, Mn's fitted energy and O₂'s fitted energy.", "Its gap is called direct or indirect in the zone of the magnetic cell, which is twice as large as the crystal's primitive cell and folds its bands.", "In our tests on oxides, the gap in r²SCAN with a U missed measured ones by 0.5 eV on average, and was about as often too wide as too narrow.", "r²SCAN+U can choose the wrong magnetic order, or give one to a crystal that really has none."], "caution": "Some of these results are doubtful; see the notes after them.", "structure": {"cell": {"a": 6.17, "b": 6.175, "c": 8.097, "alpha": 90.05, "beta": 89.9, "gamma": 82.02}, "sites": [["Co", "1a", 0, 0, 0], ["Co", "1a", 0.0002, 0.4991, 0.2494], ["Co", "1a", 0.5017, 0.4995, 0.5024], ["Co", "1a", 0.752, 0.4966, 0.8781], ["Mn", "1a", 0.2486, -0.0002, 0.3741], ["Mn", "1a", 0.2498, 0.5031, 0.8789], ["Mn", "1a", 0.5014, -0.0014, 0.7525], ["Mn", "1a", 0.5035, 0.748, 0.127], ["Mn", "1a", 0.503, 0.2511, 0.1263], ["Mn", "1a", 0.7518, -0.0006, 0.3748], ["Mn", "1a", 1.0014, 0.7459, 0.6247], ["Mn", "1a", 0.9976, 0.2495, 0.6264], ["O", "1a", 0.0074, 0.2334, 0.3868], ["O", "1a", 0.2284, 0.0053, 0.6116], ["O", "1a", 0.2341, 0.5062, 0.6394], ["O", "1a", 0.2683, 0.4931, 0.1158], ["O", "1a", 0.2686, 0.9913, 0.1367], ["O", "1a", 0.4937, 0.7672, 0.3652], ["O", "1a", 0.5097, 0.7246, 0.8908], ["O", "1a", 0.5091, 0.232, 0.365], ["O", "1a", 0.4984, 0.2744, 0.8912], ["O", "1a", 0.733, 0.005, 0.1366], ["O", "1a", 0.7352, 0.5037, 0.1139], ["O", "1a", 0.7669, 0.4932, 0.6415], ["O", "1a", 0.7734, 0.9936, 0.6113], ["O", "1a", 1.0041, 0.7307, 0.8645], ["O", "1a", 0.9942, 0.7649, 0.386], ["O", "1a", 0.9943, 0.2676, 0.8653]], "relaxed_in": "r²SCAN+U (U = 2.3 eV on Co and 1.7 eV on Mn)", "before_relaxation": {"source": "a calculated one from the Alexandria database", "space_group": "P1", "cell": {"a": 6.17, "b": 6.202, "c": 8.274, "alpha": 89.91, "beta": 89.59, "gamma": 84.07}, "sites": [["Co", "1a", 0, 0, 0], ["Co", "1a", 0.0016, 0.5028, 0.2513], ["Co", "1a", 0.5026, 0.5065, 0.5051], ["Co", "1a", 0.7527, 0.5044, 0.8801], ["Mn", "1a", 0.25, 0.0053, 0.3762], ["Mn", "1a", 0.2509, 0.5062, 0.8801], ["Mn", "1a", 0.5026, 0.0113, 0.7575], ["Mn", "1a", 0.5061, 0.7544, 0.1265], ["Mn", "1a", 0.5112, 0.2624, 0.1295], ["Mn", "1a", 0.7534, 0.0036, 0.3763], ["Mn", "1a", 0.9953, 0.748, 0.6274], ["Mn", "1a", 0.9959, 0.2542, 0.6305], ["O", "1a", 0.0102, 0.2393, 0.3902], ["O", "1a", 0.228, 0.0113, 0.6167], ["O", "1a", 0.235, 0.5144, 0.6442], ["O", "1a", 0.2694, 0.4943, 0.115], ["O", "1a", 0.2695, 0.9966, 0.1343], ["O", "1a", 0.4918, 0.7717, 0.3656], ["O", "1a", 0.5104, 0.7324, 0.8921], ["O", "1a", 0.5106, 0.239, 0.3674], ["O", "1a", 0.526, 0.2974, 0.8902], ["O", "1a", 0.7361, 0.0151, 0.1394], ["O", "1a", 0.7392, 0.5151, 0.1147], ["O", "1a", 0.7647, 0.4945, 0.6444], ["O", "1a", 0.7719, 0.9935, 0.6122], ["O", "1a", 0.9791, 0.7183, 0.8698], ["O", "1a", 0.9943, 0.7684, 0.388], ["O", "1a", 0.9947, 0.2699, 0.8677]]}}, "values": {"formation_energy_eV_per_atom": -1.81, "energy_above_hull_meV_per_atom": 29, "band_gap_eV": 0.76, "gap_is_direct": false, "least_direct_gap_eV": 0.81, "density_g_per_cm3": 5.06, "volume_Å3_per_atom": 10.91, "magnetic_order": "antiferromagnetic", "kind_of_order_is_decided_in_this_method": true, "net_moment_μB_per_formula_unit": 0.0, "dimensions_of_bonding": 3, "is_polar": true, "nearest_neighbours_Å": {"Co–O": 1.91, "Mn–O": 1.91}, "neighbours": {"Co1, Co2 and Co3": "4 O at 1.97 to 1.99 Å [CoO₄ tetrahedron, angles 104 to 113°]", "Co4": "6 O (4 at 1.91 to 1.92 and 2 at 2.22 to 2.27 Å) [CoO₆ octahedron, uneven bonds, angles 84 to 96°]", "Mn1, Mn2, Mn4, Mn5, Mn6, Mn7 and Mn8": "6 O (4 at 1.91 to 1.94 and 2 at 2.24 to 2.31 Å) [MnO₆ octahedron, uneven bonds, angles 83 to 97°]", "Mn3": "4 O (1 at 2.02, 2 at 2.03 and 1 at 2.04 Å) [MnO₄ tetrahedron, angles 104 to 113°]", "O1, O3, O4, O5, O6, O8, O10 and O15": "3 Mn (2 at 1.92 to 1.94 and 1 at 2.27 to 2.31 Å) and 1 Co at 1.97 to 1.99 Å", "O2 and O13": "4 Mn at 1.92 to 2.27 Å", "O7": "1 Co at 1.91 Å and 3 Mn (1 at 1.92, 1 at 2.02 and 1 at 2.25 Å)", "O9": "3 Mn (1 at 1.91, 1 at 1.94 and 1 at 2.04 Å) and 1 Co at 2.22 Å", "O11, O12 and O16": "2 Co at 1.91 to 1.98 Å and 2 Mn (1 at 1.93 to 1.94 and 1 at 2.26 to 2.29 Å)", "O14": "2 Mn at 1.92 and 1.94 Å and 2 Co at 1.99 and 2.27 Å"}, "shortest_distances_of_other_pairs_Å": {"Co–Mn": 2.85, "Mn–Mn": 2.86, "Co–Co": 3.38}, "lowest_mixture_of_other_formulas": [{"formula": "Mn3O4", "space_group": "I4_1/amd", "share_of_atoms": 0.667, "formation_energy_eV_per_atom": -2.061}, {"formula": "Co3O4", "space_group": "Fd-3m", "share_of_atoms": 0.333, "formation_energy_eV_per_atom": -1.309, "structure_is_from": "the Materials Project"}], "energy_above_that_mixture_meV_per_atom": 1}, "measured": ["Measured on CoMn2O4 (spinel): saturation moment per atom 0.014 μB (4 K)."], "notes_on_the_results": {"notes": ["Through its 4 O, Co1 shares corners with 2 Co (Co–O–Co 121 to 125°) and 10 Mn. Through their 4 O, Co2 and Co3 each share corners with 1 Co (Co–O–Co 121 to 122°) and 11 Mn. Through its 6 O, Co4 shares edges with 6 Mn, and corners with 4 Co (Co–O–Co 121 to 125°) and 2 Mn. Through its 4 to 6 O, each Mn shares edges with 0 to 2 Co and 0 to 6 Mn, and corners with 2 to 5 Co and 1 to 10 Mn (Mn–O–Mn 119 to 123°).", "The crystal lies 29 meV per atom above another structure of this formula, one from the Materials Project in space group I4_1/amd. That structure has a formation energy of −1.839 eV per atom and 10.9 Å³ per atom, and is listed with 14 atoms in its primitive cell. On its own mesh of k-points, that structure's gap is 1.5 eV in r²SCAN+U (a full calculation may find another magnetic order, and a gap that differs by about 1 eV).", "Occupations of the d shells' natural orbitals, out of 1 for each spin, with U = 2.3 eV on Co and 1.7 eV on Mn: Co1, majority 1.00, 0.99 × 4 and minority 0.99 × 2, 0.10 × 2, 0.09; Co2, majority 1.00, 0.99 × 4 and minority 0.99, 0.98, 0.10 × 3; Co3, majority 1.00, 0.99 × 4 and minority 0.99, 0.98, 0.10 × 2, 0.09; Co4, majority 1.00 × 3, 0.99, 0.61 and minority 1.00, 0.99, 0.29, 0.15, 0.11. Other sites are left out.", "The electrons with a U may settle in several states, and this is the lowest that a search found in this cell."]}, "run_times": {"relaxation_and_ground_state": ["The learned potential PET-OMat, first guess at the structure, which DFT may not use (28 atoms): 13 s on 4 vCPUs (AMD EPYC).", "r²SCAN+U single point, 61 runs (spin-polarised): from 27 s (28 atoms, 60 k-points, light settings) to 12 min (28 atoms, 144 k-points) on 16 vCPUs, summing to 2.3 h.", "r²SCAN+U search for the lowest filling of the orbitals (28 atoms, 8 k-points, spin-polarised, light settings): 23 min on 4 vCPUs (Intel Xeon).", "r²SCAN+U search for the lowest filling of the orbitals (56 atoms, 6 k-points, spin-polarised, light settings): 4.6 min on 16 vCPUs (AMD EPYC).", "r²SCAN+U relaxation, 4 runs (spin-polarised): from 3.6 min (28 atoms, 60 k-points, 7 steps) to 8.0 min (56 atoms, 32 k-points, 7 steps) on 16 vCPUs, summing to 23 min.", "r²SCAN+U single point with band energies, 2 runs (56 atoms, 72 k-points, spin-polarised): 7.3 min (bands at 52 k-points) and 10 min (bands at 171 k-points) on 16 vCPUs (Intel Xeon).", "Together these used 51 vCPU-hours."]}}